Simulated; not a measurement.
{"formula": "CaNiRh2C", "space_group": "P4/mmm", "property": "plasma frequency and Fermi velocity", "method": {"name": "r²SCAN", "program": "The DFT code and BoltzTraP2 26.3.1", "known_error": "In our tests on 28 metals, its plasma frequencies missed the measured ones by 13% in the median and were mostly too high, most of all in the magnets Fe and FeSn, at 1.7 and 2.6 times the measured."}, "notes": ["BoltzTraP2 interpolated the bands from 273 irreducible k-points. The sums over the Fermi surface are at 300 K, without spin–orbit coupling. The plasma frequency is Drude's, unscreened. All electrons are taken to have one mean free path λ, which isn't calculated. Correlations that make electrons heavier are left out."], "values": {"plasma_frequency_eV": 2.76, "rms_fermi_velocity_1e5_m_per_s": 5.61, "resistivity_times_mean_free_path_1e-16_ohm_m2": 40.3, "lowest_plasma_frequency_eV": 2.25, "highest_plasma_frequency_eV": 2.99, "resistivity_times_mean_free_path_along_best_axis_1e-16_ohm_m2": 34.5, "resistivity_times_mean_free_path_along_worst_axis_1e-16_ohm_m2": 60.8}, "structure": {"cell": {"a": 4.133, "c": 3.914}, "sites": [["Ca", "1a", 0, 0, 0], ["Ni", "1c", 0.5, 0.5, 0], ["Rh", "2e", 0, 0.5, 0.5], ["C", "1d", 0.5, 0.5, 0.5]], "relaxed_in": "r²SCAN", "starting_structure": "a calculated one from the Alexandria database"}, "ground_state": {"method": "r²SCAN", "program": "dft", "energy_above_hull_meV_per_atom": 40, "magnetic_order": "none"}, "notes_on_the_results": {"notes": ["The plasma frequency is 2.99 eV in the ab plane and 2.25 along c, with a root mean square of 2.76. On their own k-mesh, these sums have 0.12 states per eV and atom at the Fermi level.", "The resistivity times λ is 34.5 × 10⁻¹⁶ Ω m² in the ab plane and 60.8 along c, with a harmonic mean of 40.3."]}, "run_times": {"this_property": ["r²SCAN single point with band energies, 3 runs (5 atoms, 640 k-points): from 8 s (bands at 115 k-points) to 13 s (bands at 273 k-points) on 4 vCPUs (AMD EPYC), summing to 32 s.", "BoltzTraP2, band interpolation and Boltzmann transport, 2 runs (5 atoms, 6 bands): 6 s (115 irreducible k-points) and 6 s (273 irreducible k-points) on 4 vCPUs (AMD EPYC).", "Together these used 2.9 vCPU-minutes."]}}